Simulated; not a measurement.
{"series": "Core levels after adsorption of ethyl compounds, EtX, on bare GaAs(110)", "what_changes": "the head group X", "about": "These values are gathered from the members' own records, and the series may have further members that aren't given here. A pair of members is compared in the methods that have both. The methods disagree on it if two put it in opposite orders, each by more than any stated margin, and it's otherwise too close to tell if one is within that margin. Signs are counted likewise. A percentage is null where the mean size is within the margin. Agreement between methods doesn't show that they're right.", "quantities": [{"quantity": "shift of the named atom's line from the free molecule's, in eV", "methods_and_checks": ["Plane-wave PAW DFT in VASP 6.6.1, as the difference of total energies with and without a core hole, corrected on a surface for the hole's periodic images. Each functional takes the same structure, which r²SCAN+rVV10 in our DFT code relaxed, mostly from a learned potential's proposal. Each element's binding energies are tied to one measured line, so the functionals' agreement on their size shows little, and it's their changes between members that test them. The runs have a frozen core, and on our test molecules r²SCAN's 2p shifts of Al, Si, P and S were on average 6 to 7% larger than all-electron PySCF's, by up to 0.6 eV, and some metals' were off by as large a share or more. A small shift whose initial- and final-state parts nearly cancel can be off by a larger one. A member with unlike atoms of an element gives the sort that its note names. Unless the quantity names an element, that atom can be of another element from one member to the next, as the one that binds comes first. Outside metals each face has its own zero, its vacuum level, so a change of binding energy between faces includes that of their potentials, and spectra wouldn't show it as it stands. Members can differ in their site and coverage, and their own records have the known errors."], "members": [{"member": "EtOH", "note": "1s of O in EtOH, bonded to H and C, and to Ga of the surface; counted from free EtOH's O bonded to H and C; its sort is unchecked against measurements", "r²SCAN": -0.36, "HSE06": -0.36, "PBEsol": -0.47}, {"member": "EtSH", "note": "2p3/2 of S in EtSH, bonded to H and C, and to Ga of the surface; counted from free EtSH's S bonded to H and C; its sort is unchecked against measurements", "r²SCAN": -0.62, "HSE06": -0.59, "PBEsol": -0.72}], "agreement": {"margin": 0.1, "all methods": {"on_each_member's_sign": {"agree": 2, "disagree": 0}, "on_each_pair's_order": {"agree": 1, "disagree": 0}}, "HSE06 against r²SCAN": {"on_each_member's_sign": {"agree": 2, "disagree": 0}, "on_each_pair's_order": {"agree": 1, "disagree": 0}, "mean_difference": 0.015, "mean_absolute_difference_as_percent_of_the_mean_size": 3.1, "mean_absolute_difference_in_changes_between_members_as_percent_of_their_mean_size": 11.5}, "PBEsol against r²SCAN": {"on_each_member's_sign": {"agree": 2, "disagree": 0}, "on_each_pair's_order": {"agree": 1, "disagree": 0}, "mean_difference": -0.105, "mean_absolute_difference_as_percent_of_the_mean_size": 21.4, "mean_absolute_difference_in_changes_between_members_as_percent_of_their_mean_size": 3.8}}}, {"quantity": "C 1s binding energy from the clean face's vacuum level, in eV", "methods_and_checks": ["Plane-wave PAW DFT in VASP 6.6.1, as the difference of total energies with and without a core hole, corrected on a surface for the hole's periodic images. Each functional takes the same structure, which r²SCAN+rVV10 in our DFT code relaxed, mostly from a learned potential's proposal. Each element's binding energies are tied to one measured line, so the functionals' agreement on their size shows little, and it's their changes between members that test them. The runs have a frozen core, and on our test molecules r²SCAN's 2p shifts of Al, Si, P and S were on average 6 to 7% larger than all-electron PySCF's, by up to 0.6 eV, and some metals' were off by as large a share or more. A small shift whose initial- and final-state parts nearly cancel can be off by a larger one. A member with unlike atoms of an element gives the sort that its note names. Unless the quantity names an element, that atom can be of another element from one member to the next, as the one that binds comes first. Outside metals each face has its own zero, its vacuum level, so a change of binding energy between faces includes that of their potentials, and spectra wouldn't show it as it stands. Members can differ in their site and coverage, and their own records have the known errors."], "members": [{"member": "EtOH", "note": "1s of C in EtOH, bonded to 2 H, O and C; its own record has a doubt; its sort is unchecked against measurements. Its energy was slow to settle, probably as electrons drifted into a level that the hole pulls down, so every functional's value may include some or all of that transfer.", "HSE06": 292.0, "PBEsol": 291.85}, {"member": "EtSH", "note": "1s of C in EtSH, bonded to 2 H, C and S; its own record has a doubt; its sort is unchecked against measurements. Its energy was slow to settle, probably as electrons drifted into a level that the hole pulls down, so every functional's value may include some or all of that transfer.", "HSE06": 290.82, "PBEsol": 290.7}]}, {"quantity": "shift from the substrate's own line, of a surface atom that the species has changed, in eV", "methods_and_checks": ["Plane-wave PAW DFT in VASP 6.6.1, as the difference of total energies with and without a core hole, corrected on a surface for the hole's periodic images. Each functional takes the same structure, which r²SCAN+rVV10 in our DFT code relaxed, mostly from a learned potential's proposal. Each element's binding energies are tied to one measured line, so the functionals' agreement on their size shows little, and it's their changes between members that test them. The runs have a frozen core, and on our test molecules r²SCAN's 2p shifts of Al, Si, P and S were on average 6 to 7% larger than all-electron PySCF's, by up to 0.6 eV, and some metals' were off by as large a share or more. A small shift whose initial- and final-state parts nearly cancel can be off by a larger one. A member with unlike atoms of an element gives the sort that its note names. Unless the quantity names an element, that atom can be of another element from one member to the next, as the one that binds comes first. Outside metals each face has its own zero, its vacuum level, so a change of binding energy between faces includes that of their potentials, and spectra wouldn't show it as it stands. Members can differ in their site and coverage, and their own records have the known errors."], "members": [{"member": "EtOH", "note": "2p3/2 of surface Ga bonded to 3 As, and to O of the species; its sort is unchecked against measurements", "r²SCAN": 0.18, "HSE06": 0.19, "PBEsol": 0.16}, {"member": "EtSH", "note": "2p3/2 of surface Ga bonded to 3 As, and to S of the species; its sort is unchecked against measurements", "r²SCAN": 0.08, "HSE06": 0.1, "PBEsol": 0.08}], "agreement": {"margin": 0.1, "all methods": {"on_each_member's_sign": {"agree": 1, "disagree": 0, "too_close_to_tell": 1}, "on_each_pair's_order": {"agree": 0, "disagree": 0, "too_close_to_tell": 1}}, "HSE06 against r²SCAN": {"on_each_member's_sign": {"agree": 1, "disagree": 0, "too_close_to_tell": 1}, "on_each_pair's_order": {"agree": 0, "disagree": 0, "too_close_to_tell": 1}, "mean_difference": 0.015, "mean_absolute_difference_as_percent_of_the_mean_size": 11.5, "mean_absolute_difference_in_changes_between_members_as_percent_of_their_mean_size": null}, "PBEsol against r²SCAN": {"on_each_member's_sign": {"agree": 1, "disagree": 0, "too_close_to_tell": 1}, "on_each_pair's_order": {"agree": 0, "disagree": 0, "too_close_to_tell": 1}, "mean_difference": -0.01, "mean_absolute_difference_as_percent_of_the_mean_size": 7.7, "mean_absolute_difference_in_changes_between_members_as_percent_of_their_mean_size": null}}}]}